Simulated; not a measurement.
{"formula": "CaMnF4", "space_group": "I4/mcm", "property": "electronic permittivity and Born charges", "method": {"name": "HSE06 perturbation theory, with the ions held, on the structure from r²SCAN+U (U = 1.7 eV on Mn), in its magnetic order", "program": "dft", "known_error": "In our tests of HSE06 on 15 magnetic insulators, beside four in which it gave no value or didn't finish, the electronic permittivity was typically 6% from the measured one, and no crystal's mean error was much over 10%, except in two compounds of Eu, whose values were 20 and 51% too high."}, "notes": ["The indices and the reflectance, at normal incidence, hold well below the gap and above the vibrations, and the polarisability is by Clausius and Mossotti's relation.", "Tensors have x along a and y in the plane of a and b, and a Born tensor is that of the atom at its site's listed position, with a row for each direction of the field.", "The remaining notes are on the crystal's structure and ground state.", "In our tests on five chlorides and bromides, the gap in r²SCAN with a U was up to 1.5 eV too narrow. We have tested no fluoride, whose gap may be several eV too narrow.", "r²SCAN+U can choose the wrong magnetic order, or give one to a crystal that really has none."], "caution": "Some of these results are doubtful; see the notes after them.", "values": {"electronic_permittivity": 2.25, "refractive_index": 1.5, "principal_refractive_indices": [1.501, 1.502, 1.502], "birefringence": 0.0, "reflectance_below_the_gap": 0.04, "electronic_polarisability_Å3_per_formula_unit": 5.36, "electronic_permittivity_tensor": [[2.25, 0, 0], [0, 2.25, 0], [0, 0, 2.25]], "born_charges_e": [{"site": "Ca", "mean": 2.37, "tensor": [[2.34, 0, 0], [0, 2.34, 0], [0, 0, 2.43]]}, {"site": "Mn", "mean": 2.38, "tensor": [[2.4, 0.13, 0], [0.13, 2.4, 0], [0, 0, 2.35]]}, {"site": "F", "mean": -1.19, "tensor": [[-1.18, -0.05, -0.08], [-0.05, -1.18, -0.08], [-0.1, -0.1, -1.2]]}]}, "structure": {"cell": {"a": 5.343, "c": 10.664}, "sites": [["Ca", "4a", 0, 0, 0.25], ["Mn", "4d", 0, 0.5, 0], ["F", "16l", 0.2206, 0.7206, 0.1231]], "relaxed_in": "r²SCAN+U (U = 1.7 eV on Mn)", "starting_structure": "a calculated one from the Materials Project"}, "ground_state": {"method": "r²SCAN+U", "program": "dft", "energy_above_hull_meV_per_atom": 24, "magnetic_order": "antiferromagnetic"}, "notes_on_the_results": {"notes": ["The structure's stability wasn't tested in HSE06. In r²SCAN+U a vibration at Γ is imaginary, at 93i cm⁻¹.", "The remaining notes are on the crystal's structure and ground state.", "Another structure of this formula, one from Alexandria in space group C2/c, lies 12 meV per atom below the crystal."]}, "run_times": {"this_property": ["HSE06 single point (12 atoms, 16 k-points, spin-polarised): 11 s on 16 vCPUs (AMD EPYC).", "HSE06 DFPT permittivity and Born charges with their ground state (12 atoms, 16 k-points, further k-points of its own for the field's response, spin-polarised): 2.0 min on 16 vCPUs (AMD EPYC).", "Together these used 35 vCPU-minutes."]}}